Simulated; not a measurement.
{"formula": "V6MnRh", "space_group": "Amm2", "property": "plasma frequency and Fermi velocity", "method": {"name": "r²SCAN", "program": "The DFT code and BoltzTraP2 26.3.1", "known_error": "In our tests on 28 metals, its plasma frequencies missed the measured ones by 13% in the median and were mostly too high, most of all in the magnets Fe and FeSn, at 1.7 and 2.6 times the measured."}, "notes": ["BoltzTraP2 interpolated the bands from 324 irreducible k-points. The sums over the Fermi surface are at 300 K, without spin–orbit coupling. The plasma frequency is Drude's, unscreened. All electrons are taken to have one mean free path λ, which isn't calculated. Correlations that make electrons heavier are left out.", "These are the figures of the magnetic order that is given, and can change much with that order.", "The remaining notes are on the crystal's structure and ground state.", "r²SCAN can give a metal moments that are too large, or that the real one lacks, and can choose the wrong order."], "values": {"plasma_frequency_eV": 4.06, "rms_fermi_velocity_1e5_m_per_s": 3.85, "resistivity_times_mean_free_path_1e-16_ohm_m2": 13.0, "lowest_plasma_frequency_eV": 3.59, "highest_plasma_frequency_eV": 4.4, "resistivity_times_mean_free_path_along_best_axis_1e-16_ohm_m2": 11.7, "resistivity_times_mean_free_path_along_worst_axis_1e-16_ohm_m2": 16.0, "spin_polarisation_of_current_percent": -8}, "structure": {"cell": {"a": 4.161, "b": 5.935, "c": 8.363}, "sites": [["V", "2a", 0, 0, 0], ["V", "2b", 0.5, 0, 0.2467], ["V", "4d", 0, 0.2421, 0.2474], ["V", "4e", 0.5, 0.2476, 0.4977], ["Mn", "2a", 0, 0, 0.4954], ["Rh", "2b", 0.5, 0, 0.747]], "relaxed_in": "r²SCAN", "starting_structure": "a calculated one from the Alexandria database"}, "ground_state": {"method": "r²SCAN", "program": "dft", "energy_above_hull_meV_per_atom": 49, "magnetic_order": "ferrimagnetic"}, "notes_on_the_results": {"notes": ["The plasma frequency is 4.40 eV along b, 4.15 along a and 3.59 along c, with a root mean square of 4.06.", "The resistivity times λ is 11.7 × 10⁻¹⁶ Ω m² along b, 12.1 along a and 16.0 along c, with a harmonic mean of 13.0.", "The mean plasma frequency is 2.75 eV for the majority spin and 2.99 eV for the minority spin, which add in squares. In these sums the two spins have 0.29 and 0.26 states per eV and atom, with root-mean-square velocities of 3.56 and 4.15 × 10⁵ m/s. With one relaxation time, the current's spin polarisation is 8%, in favour of the minority spin."]}, "run_times": {"this_property": ["r²SCAN single point with band energies, 3 runs (8 atoms, 864 k-points, spin-polarised): from 29 s (bands at 128 k-points) to 43 s (bands at 324 k-points) on 16 vCPUs (AMD EPYC), summing to 1.9 min.", "BoltzTraP2, band interpolation and Boltzmann transport, 2 runs (8 atoms, 19 bands): 9 s (128 irreducible k-points) and 10 s (324 irreducible k-points) on 4 vCPUs (AMD EPYC).", "Together these used 31 vCPU-minutes."]}}